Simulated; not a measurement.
{"formula": "Ga2S3", "space_group": "Cc", "property": "point defect", "of": {"defect": "S on Ga's site", "site": ["Ga", "4a", 0, 0.0663, 0]}, "method": {"name": "DD-RSH-CAM supercell at one k-point, with the atoms held where r²SCAN left them after a search in PBEsol, and corrected for its size", "program": "VASP 6.6.1, with our DFT code for the band gap and the permittivities, and pydefect 0.10.1 for the correction", "known_error": "This sort of defect wasn't checked systematically, but donors' levels deeper than 0.1 eV were 0.4 eV from measured ones on average, and anion vacancies' 0.2 eV."}, "notes": ["Only the nearest neighbours are listed, so longer bonds may be left out.", "The remaining notes are on the crystal's structure and ground state.", "The gap in r²SCAN is typically 20 to 30% too narrow, by our tests."], "caution": "Some of these results are doubtful; see the notes after them.", "structure": {"cell": {"a": 11.254, "b": 6.459, "c": 7.059, "beta": 121.07}, "sites": [["Ga", "4a", 0, 0.0663, 0], ["Ga", "4a", 0.159, 0.4024, 0.4902], ["S", "4a", 0.0304, 0.4128, 0.1076], ["S", "4a", 0.202, 0.0894, 0.6343], ["S", "4a", 0.3631, 0.4129, 0.117]], "relaxed_in": "r²SCAN", "starting_structure": "a measured one from the Crystallography Open Database"}, "values": {"host_band_gap_eV": 3.52, "stable_charges": null, "transition_levels": [{"charges": "+3/+2", "above_valence_band_eV": 0.43, "below_conduction_band_eV": 3.09}, {"charges": "+2/0", "above_valence_band_eV": null, "below_conduction_band_eV": null}, {"charges": "0/-1", "above_valence_band_eV": 1.33, "below_conduction_band_eV": 2.2}, {"charges": "-1/-3", "above_valence_band_eV": 2.45, "below_conduction_band_eV": 1.08}]}, "ground_state": {"method": "r²SCAN", "program": "our DFT code", "energy_above_hull_meV_per_atom": 0, "magnetic_order": "none"}, "notes_on_the_results": {"notes": ["Charges from +3 to −3 were calculated, in a supercell of 50 atoms whose images lie 9.7 Å apart. There, at one mean-value k-point, away from Γ, VASP relaxed 27 defect structures with PBEsol, and then, with r²SCAN, the best at each charge that the defect held. A relaxation stops, often at its first step in the second functional, once it is predicted to gain under 4 meV more in the first or 8 meV in the second, and that gain is counted. One that runs out of steps may have up to 50 meV left. The size correction (after Kumagai and Oba) uses a static permittivity of 7.8 to 11.7 by axis. Of two sites it is on the one that is lowest at a charge of +3, by 0.79 eV in PBEsol. Its other charges were started only there, and on another site its levels may differ.", "VASP then ran DD-RSH-CAM on eight of the defect's structures and on the perfect cell, with the atoms held. Those are the states that were stable in r²SCAN or might become so, and the hybrid hasn't tested any other charge. The valence-band top is the perfect cell's highest level, moved by r²SCAN's step from its k-point to the true top, and the gap of 3.5 eV is DD-RSH-CAM's by our DFT code. DD-RSH-CAM's share of exact exchange falls from 100% at short range to 18% at long range, which is the inverse of the crystal's electronic permittivity, and is half way between at 0.4 Å.", "At a charge of +1 it was run only without spin, between two states that have spin. So a lower state there may have been missed, and the level that skips it isn't settled.", "As the Fermi level rises through the gap, the defect's charge seems to go from +3 to +2, then 0, then −1, then −3. (+3/+2) lies 0.43 eV above the valence-band top and 3.09 eV below the conduction-band bottom. (+2/0) isn't settled, and came out 0.67 eV above the valence-band top and 2.85 eV below the conduction-band bottom. It takes more than one electron at once (negative U), and there the charge +1 lies 0.23 eV higher. (0/−1) lies 1.33 eV above the valence-band top and 2.20 eV below the conduction-band bottom. (−1/−3) lies 2.45 eV above the valence-band top and 1.08 eV below the conduction-band bottom. It takes more than one electron at once, but there the charge −2 lies 0.06 eV higher, so near that a negative U isn't shown.", "Counting from the valence-band top, the study from r²SCAN's energies, in HSE06's gap of 2.9 eV, has (+2/+1) at 0.05 eV; (+1/0) unsettled at 0.39 eV; (0/−1) at 1.01 eV; (−1/−3) at 2.08 eV. That puts (+2/+1) 2.89 eV, (0/−1) 1.94 eV and (−1/−3) 0.87 eV below HSE06's conduction-band bottom. That study's energy at a charge of 0 isn't plain r²SCAN's, whose self-interaction tends to spread a carrier. The trapped hole's energy is taken from its orbital, as calculated in the same structure without that carrier. Not all of that study's levels are settled.", "At a charge of +3, it has 3 S at 2.01 to 2.15 Å, where Ga had 4 S at 2.20 to 2.33 Å, and one S atom has moved 1.0 Å away from the defect's site. At a charge of +2, with one unpaired electron and 75% of the atoms' spin on two S, it has 2 S at 2.02 to 2.06 Å, where Ga had 4 S at 2.20 to 2.33 Å, and lies 0.3 Å off the site, and one S atom has moved 1.0 Å away from the defect's site. At a charge of 0, with one unpaired electron and 75% of the atoms' spin on two S, it has 2 S at 2.00 to 2.16 Å, where Ga had 4 S at 2.20 to 2.33 Å, and lies 1.2 Å off the site. At a charge of −1, it has 2 S at 2.00 to 2.41 Å, where Ga had 4 S at 2.20 to 2.33 Å, and lies 0.9 Å off the site. At a charge of −3, it has 1 S at 2.03 Å and 1 Ga at 2.26 Å, where Ga had 4 S at 2.20 to 2.33 Å, and lies 1.5 Å off the site, and one Ga atom has moved 1.0 Å towards the defect's site.", "At a charge of +1, DD-RSH-CAM leaves a force of 0.7 eV/Å, net of any in the perfect cell, on an atom of a localised state that misses being stable by 0.23 eV, so that state might gain up to some tenths of an eV by relaxing. With self-interaction taken out, the study in r²SCAN traps a hole 1.01 eV from the valence-band top, at a charge of 0. Methods can differ by half an eV or more on such a carrier, even on one structure."]}, "run_times": {"this_property": ["Our DFT code, r²SCAN DFPT permittivity and Born charges with their ground state (10 atoms, 72 k-points, further k-points of its own for the field's response): 23 s on 16 vCPUs (AMD EPYC).", "Our DFT code, RPA@r²SCAN dielectric matrix at one q-point with its ground state (10 atoms, 4 k-points, 917 empty bands, 150 eV screening cutoff): 17 s on 16 vCPUs (AMD EPYC).", "Our DFT code, DD-RSH-CAM single point (10 atoms, 48 k-points): 87 s on 16 vCPUs (Intel Xeon).", "Our DFT code, DD-RSH-CAM's screened stand-in single point with band energies (10 atoms, 48 k-points, bands at 3 k-points): 78 s on 16 vCPUs (AMD EPYC).", "Our DFT code, r²SCAN single point (10 atoms, 48 k-points): 10 s on 4 vCPUs (AMD EPYC).", "Our DFT code, HSE06 single point with band energies (10 atoms, 48 k-points, bands at 3 k-points): 65 s on 16 vCPUs (AMD EPYC).", "Our DFT code, r²SCAN single point with band energies (10 atoms, 100 k-points, bands at 4 k-points): 10 s on 4 vCPUs (AMD EPYC).", "Our DFT code, r²SCAN DFPT Γ-point phonons, permittivity and Born charges with their ground state (10 atoms, 72 k-points, further k-points of its own for the field's response): 42 s on 16 vCPUs (AMD EPYC).", "pydefect, finite-size charge corrections, 41 runs: 2 to 4 s each on 4 vCPUs, summing to 1.7 min.", "Its runs, timed or not, include those on the perfect crystal, and the semilocal search for the defect's structures."]}}